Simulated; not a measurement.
{"film": "amorphous InGaZnO₄ of low density (5.53 g/cm³)", "defect": "an oxygen vacancy", "method": "Plane-wave PAW DFT in VASP 6.6.1, with the potentials In_d, Ga_d_GW, Zn, O and H, at 450 eV, in a periodic amorphous cell of about 72 metal atoms, made self-consistent at the one k-point (¼, ¼, ¼). Each run begins with a rough one in PBEsol, which in a charged cell gives a BRMIX warning, as it starts from neutral atoms. Every run is a single point at a structure that r²SCAN relaxed in our DFT code, in a cell that a learned potential had quenched. A defect's structure is a minimum from a search about one site. It needn't be the lowest there, nor its charge the stable one. The cell has one defect for about 100 O, and a uniform background cancels any charge. Its O are matched to the perfect film's by the least movement, which also names any vacant site, and a distance from the defect is from the nearest of that site and its H. r²SCAN and LAK are meta-GGAs, and HSE06 is a screened hybrid. A quadrupole coupling, as NMR sees it, is C_Q = eQV_zz/h, where V_zz is the largest principal value in size of the electric field gradient at the nucleus, with the atoms at rest and no spin. η is that tensor's asymmetry, from 0 to 1, and near 1 the sign of C_Q means little. Q is 2.85783 for ²H, −25.58 for ¹⁷O, 772 for ¹¹⁵In, 107 for ⁷¹Ga and 122 for ⁶⁷Zn, in mb (Pyykkö, Mol. Phys. 116, 1328, 2018), the last good to 8%. The cores are frozen, so their polarisation is left out. The atoms described are any H, any hydroxyl's O, the nearest metal to any H on metal and, where electrons are trapped, the nearby metal or pair of metals whose spheres gain most s electrons in r²SCAN. Beside an H, those must also match the metals that hold the electrons in our DFT code. If that leaves no O or no metal, the most changed one is added, which is that within 4 Å whose 1s level the defect moves most, up or down. In, Ga and Zn count as bonded to O within 2.65, 2.35 and 2.5 Å, and to H within 2.45, 2.2 and 2.25, and H to O within 1.3.", "film's_making": "The film is modelled by 8 cubic, periodic and stoichiometric cells of 168 atoms, with no surface and no hydrogen of their own. A learned potential cooled each from a melt, at 10 K/ps from 1,900 to 700 K, in a swollen box that it then released, which left it less dense, with wider voids. r²SCAN relaxed the cells to zero pressure, though a cube keeps a shear stress of about 1 GPa, and aged them: it put a vacancy (neutral, and +2) or a proton at each O, or a hydride beside each metal atom, relaxed, undid that and relaxed again, and kept any form that was over 0.04 eV lower with no O–O or metal–metal bond. A wider search can still find lower ones. A sputtered or ALD film isn't made so, and its structure may differ.", "known_errors": "Against PySCF's r²SCAN with all electrons in 11 small molecules, the gradients at In, Ga and Zn were on average 10 to 12% too small with the usual potentials, and 2 to 4% with semicore ones, which free the next s and p shells. With either they were about 4% too small at O, and 3% too large at H. In four cells of amorphous InGaZnO₄, semicore potentials raised In's by 10%, Ga's by 9% and Zn's by 4%. No value here is corrected for that. In five defects' cells with the usual potentials, a cutoff of 600 eV or four k-points moved an element's in r²SCAN by under 1% on average. No larger cell was tried, and no second code has repeated a film.", "lab_check": "Against seven measured couplings of Zn, Ga and O in crystalline oxides and hydroxides, r²SCAN's median miss was 20%, which misses our bar of 15%, LAK's 20% and HSE06's 18%. r²SCAN's were 20 to 26% too small at three Ga, 43% at the one Zn, and up to 17% too large at three O. With semicore potentials, which we tried afterwards, its median miss was 18%. We found none at In or H, or in a film.", "series": "Quadrupole couplings: oxygen vacancies in amorphous InGaZnO₄ of low density (5.53 g/cm³)", "cell": {"name": "cell 8, site 127", "atoms_with_no_defect": "In24 Ga24 Zn24 O96", "side_Å": 13.19, "film's_density_g/cm³": 5.53}, "charge": "+2", "metals_about_the_vacant_site_in_the_perfect_film": "In2Zn", "atoms_within_4_Å_of_the_defect_or_described_below,_by_their_numbers_in_this_cell,_xyz_in_Å": "the vacant site: 0.00 0.00 0.00; O 110: 1.99 1.78 0.18; Zn 67: 0.69 2.40 -1.20; In 8: 1.74 -2.28 0.07; O 120: 0.27 -2.59 1.47; O 91: 2.79 -0.82 -0.97; Zn 65: -1.70 -2.37 1.33; In 11: -0.89 0.38 3.17; O 114: -2.22 -0.91 2.39; O 78: -0.52 2.32 2.53; O 106: -2.77 1.75 -1.15; O 161: -0.49 3.47 -0.14; Ga 32: 3.46 0.79 -0.33; O 156: 0.67 -3.19 -1.48; O 138: -0.34 2.05 -2.93; Zn 48: -2.29 2.89 0.35; O 144: -0.53 -0.79 -3.59; O 164: 0.73 -0.65 3.62; Zn 50: -3.52 0.19 1.48; O 77: -3.73 -1.05 0.02", "nuclei": [{"nucleus": "¹⁷O of atom 114", "is": "the most changed O within 4 Å", "neighbours_(and_how_many_O_each_metal_has)": "Zn at 1.88 Å (3 O), Zn at 1.93 Å (4 O), In at 2.01 Å (4 O)", "from_the_defect_Å": 3.39, "in_the_perfect_film": "Zn at 1.87 Å (3 O), Zn at 1.90 Å (4 O), In at 2.07 Å (4 O)", "moved_from_there_Å": 0.14, "in_the_perfect_film_in_r²SCAN": {"C_Q_MHz": 3.36, "η": 0.57}, "C_Q_MHz": {"r²SCAN": 3.72, "LAK": -3.36, "HSE06": 3.91}, "η": {"r²SCAN": 0.98, "LAK": 0.94, "HSE06": 1.0}}, {"nucleus": "¹¹⁵In of atom 11", "is": "the most changed metal within 4 Å", "neighbours": "O at 1.97, 2.01, 2.07 and 2.20 Å; nearest metal Ga at 2.75 Å", "from_the_defect_Å": 3.32, "in_the_perfect_film": "O at 2.02, 2.04, 2.07 and 2.07 Å; nearest metal Zn at 3.15 Å", "moved_from_there_Å": 1.26, "in_the_perfect_film_in_r²SCAN": {"C_Q_MHz": 139, "η": 0.45}, "C_Q_MHz": {"r²SCAN": 403, "LAK": 395, "HSE06": 426}, "η": {"r²SCAN": 0.16, "LAK": 0.16, "HSE06": 0.15}}], "other_atoms_within_4_Å": {"columns": "the atom (and its neighbours), its distance from the defect in Å, C_Q in MHz in the perfect film in r²SCAN, the same here in r²SCAN, LAK and HSE06, and η here in r²SCAN", "rows": ["O 110 (Ga2Zn) 2.67 4.89 4.92 4.62 5.03 0.28", "Zn 67 (4 O) 2.77 18.9 29.7 30.2 30.0 0.05", "In 8 (5 O) 2.87 -149 367 362 385 0.17", "O 120 (In2Zn, was In3Zn) 3.00 2.62 4.71 4.31 4.98 0.26", "O 91 (InGaZn) 3.06 4.34 5.12 4.67 5.36 0.33", "Zn 65 (3 O) 3.21 45.7 47.1 47.9 48.2 0.70", "O 78 (InGaZn) 3.47 5.52 3.72 3.61 3.81 0.64", "O 106 (InGaZn) 3.48 4.99 5.04 4.47 5.32 0.53", "O 161 (GaZn2) 3.51 5.44 5.41 5.15 5.54 0.28", "Ga 32 (4 O) 3.57 -10.6 -9.0 -9.0 -9.4 0.41", "O 156 (In3Zn) 3.58 -1.03 -1.75 -1.56 -1.91 0.92", "O 138 (In2GaZn) 3.59 2.80 -2.67 -2.67 -2.66 0.76", "Zn 48 (4 O) 3.70 10.7 11.4 11.6 11.7 0.72", "O 144 (In3) 3.71 4.49 4.43 4.02 4.70 0.71", "O 164 (In3) 3.75 5.19 4.63 4.00 4.98 0.39", "Zn 50 (4 O) 3.82 35.5 32.0 32.2 32.5 0.50", "O 77 (In2Zn) 3.87 -3.81 -3.61 -3.44 -3.78 0.52"]}, "run_times": ["r²SCAN ground state, with core levels and field gradients, in VASP, 2 runs (167 to 168 atoms): 569 to 925 s each on 16 vCPUs (AMD EPYC, Intel Xeon).", "LAK ground state, with core levels and field gradients, in VASP (167 atoms): 880 s on 16 vCPUs (Intel Xeon).", "HSE06 ground state, with core levels and field gradients, in VASP (167 atoms): 3,512 s on 16 vCPUs (AMD EPYC)."]}